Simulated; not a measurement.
{"formula": "YMg4Cu", "space_group": "Pmma", "property": "relaxed structure and formation energy", "method": {"name": "r²SCAN", "program": "dft", "known_error": "On alloys and other crystals with few anions or none in our tests, it missed measured formation enthalpies by 0.05 eV per atom and volumes by 1.5% on average. Its competing phases and elements may have used any of our builds. Put on one zero, their energies agreed within 0.13 meV per atom in nine of ten, but about one magnetic run in fifty ended in another state."}, "notes": ["A learned potential took the relaxation's first steps, and DFT finished it. No distortion of lower symmetry was looked for, except any that an order of spins or orbitals brings, so the crystal may be unstable against one.", "The hull is built from a list of measured and predicted phases of these elements, in the same method. Most of those were relaxed by a learned potential and then loosely by DFT, which in a few left the potential's cell as it was.", "In our tests the cohesive energies of 22 transition metals missed by 0.4 eV per atom on average, and a compound carries its elements' errors in proportion.", "The states at the Fermi level are averaged over about 0.1 eV.", "A label such as Mg1 counts that element's sites, in the structure's order.", "The formation energy is relative to hcp Y (ferromagnetic in r²SCAN, unlike the real metal; the moments lower that metal by about 40 meV per Y atom), hcp Mg and fcc Cu."], "structure": {"cell": {"a": 8.518, "b": 4.124, "c": 7.501}, "sites": [["Y", "2e", 0.25, 0, 0.4003], ["Mg", "2a", 0, 0, 0], ["Mg", "2f", 0.25, 0.5, 0.0522], ["Mg", "4j", 0.0617, 0.5, 0.6928], ["Cu", "2e", 0.25, 0, 0.7944]], "relaxed_in": "r²SCAN", "before_relaxation": {"source": "a calculated one from the Alexandria database", "space_group": "Pmma", "cell": {"a": 8.52, "b": 4.244, "c": 7.363}, "sites": [["Y", "2e", 0.25, 0, 0.401], ["Mg", "2a", 0, 0, 0], ["Mg", "2f", 0.25, 0.5, 0.0554], ["Mg", "4j", 0.0614, 0.5, 0.693], ["Cu", "2e", 0.25, 0, 0.7944]]}}, "values": {"formation_energy_eV_per_atom": -0.106, "energy_above_hull_meV_per_atom": 19, "cohesive_energy_eV_per_atom": 2.58, "band_gap_eV": 0.0, "states_at_fermi_level_per_eV_per_atom": 0.49, "unenhanced_sommerfeld_coefficient_mJ_per_K2_per_mol_of_atoms": 1.17, "density_g_per_cm3": 3.15, "volume_Å3_per_atom": 21.96, "magnetic_order": "none", "dimensions_of_bonding": 3, "is_polar": false, "nearest_neighbours_Å": {"Mg–Cu": 2.63, "Y–Cu": 2.96}, "neighbours": {"Y": "1 Cu at 2.96 Å and 12 Mg at 3.33 to 3.68 Å", "Mg1": "2 Cu at 2.63 Å (180° apart), 8 Mg (4 at 2.99 and 4 at 3.14 Å) and 2 Y at 3.68 Å", "Mg2": "2 Cu at 2.83 Å, 8 Mg (4 at 2.99, 2 at 3.14 and 2 at 3.27 Å) and 2 Y at 3.33 Å [distorted cuboctahedron]", "Mg3": "2 Cu at 2.72 Å (99° apart), 6 Mg at 3.08 to 3.27 Å and 4 Y (2 at 3.41 and 2 at 3.43 Å)", "Cu": "8 Mg (2 at 2.63, 4 at 2.72 and 2 at 2.83 Å) and 1 Y at 2.96 Å"}, "lowest_mixture_of_other_formulas": [{"formula": "Y5Mg16Cu5", "space_group": "Cmcm", "share_of_atoms": 0.867, "formation_energy_eV_per_atom": -0.143, "structure_is_from": "the Materials Project"}, {"formula": "Mg", "share_of_atoms": 0.133}], "energy_above_that_mixture_meV_per_atom": 18}, "notes_on_the_results": {"notes": ["The crystal lies 19 meV per atom above another structure of this formula, one from the Materials Project in space group Cmmm. That structure has a formation energy of −0.125 eV per atom and 22.0 Å³ per atom, and is listed with 24 atoms in its primitive cell. On its own mesh of k-points, that structure's gap is zero in r²SCAN. The Materials Project or the COD lists a sample in that space group.", "No lower state came from starting with parallel or opposed spins."]}, "run_times": {"relaxation_and_ground_state": ["The learned potential PET-MAD, first guess at the structure, which DFT may not use (12 atoms): 12 s on 4 vCPUs (AMD EPYC).", "r²SCAN single point, 8 runs (12 atoms): from 12 s (126 k-points, light settings) to 38 s (126 k-points, spin-polarised, light settings) on 4 vCPUs (Intel Xeon), summing to 2.9 min.", "r²SCAN single point, 5 runs: from 10 s (12 atoms, 360 k-points) to 26 s (24 atoms, 72 k-points, spin-polarised, light settings) on 16 vCPUs, summing to 88 s.", "r²SCAN relaxation (12 atoms, 160 k-points, 7 steps): 12 s on 16 vCPUs (AMD EPYC).", "r²SCAN single point with band energies (12 atoms, 168 k-points, bands at 186 k-points): 8 s on 16 vCPUs (AMD EPYC).", "Together these used 41 vCPU-minutes."]}}